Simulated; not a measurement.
{"material": "amorphous Sc₀.₉Lu₀.₁O₁.₅ on GaN", "family": "amorphous insulators on GaN and silicon carbide", "design": {"channel": "GaN", "host": "Sc", "guest": "Lu", "share": 0.1, "nitrogen": 0}, "what": "one cell of amorphous Sc₀.₉Lu₀.₁O₁.₅", "formula": "Lu4Sc38O63", "method": "Quenched from the melt with the learned potential PET-MAD, which also gave the vibrations, and relaxed with its cell in r²SCAN (our DFT code). The gap with vibrations is from one snapshot, so its difference from the gap at rest is noisy. A gap is at Γ. It passes over one filled level for every 20 anions, and up to as many empty ones that are spread over fewer than ten atoms. Our DFT code is version 0.2.0, and VASP is version 6.6.1, in our patched build r10. PET-MAD gives forces in two ways, as the gradient of its energy and by a quicker direct prediction, which needn't agree with it. This cell was quenched with the gradient, and the glasses in the method's own check against measurements with the direct forces. The optical permittivity is from r²SCAN in VASP.", "check_against_measurements": {"summary": "Barriers for holes were compared with 18 photoemission values from three groups, mostly of simple oxides on GaN. A change of insulator within one group's values was 0.63 eV off, against 1.03 eV for predicting no change, but among the metal oxides alone it was hardly better than predicting no change. Barriers for electrons failed the same check (1.6 eV off, no better than no change), and oxynitrides, the interface's own dipole and the other properties are unchecked.", "properties": {"barrier for holes": {"bar": "missed, with an error in a change of 0.63 eV, where 0.5 was allowed and predicting no change gives 1.03", "least_change_taken_as_resolved": "0.65 eV"}}, "failed": {"barrier for electrons": "an error in a change of 1.63 eV, against a bar of 0.50 and 1.60 for predicting no change"}}, "known_limit": "Against 12 measured cases on GaN and SiC, ten of this method's conduction edges were within about 0.8 eV, as often high as low. MgO's was about 3 eV too low, and that of an oxide of Al and Ti 1.5 eV too high. So a change in the barrier for electrons between insulators was no better than predicting none.", "caveats": ["By our own rule, a cell is partly crystallised if its cations' strongest Bragg peak is over half a perfect crystal's. Glassy ones have 0.15 to 0.4 of it, and some lie between.", "The hybrid's gaps of these glasses can miss those of real films by about 2 eV either way. Silica's is 9.9 eV against a measured 8.9 (Afanas'ev and Stesmans, 2000), and MgO's barriers on GaN are 2.3 eV for holes and 0.1 for electrons, against a measured 1.2 and 2.8 (Supardan and colleagues, 2019)."], "quench_ps": 14.4, "partly_crystallised": false, "density_g_cm3": 4.37, "optical_permittivity_zz": 4.177, "gap_ev": {"r2scan": 4.327, "hse06": 5.605, "dielectric_dependent_pbe0": 6.263, "dielectric_dependent_pbe0_with_vibrations": 5.972}, "cations": {"Lu": {"anions_around": 6.75, "median_bond_angstrom": 2.275}, "Sc": {"anions_around": 5.868, "median_bond_angstrom": 2.112}}, "largest_force_left_ev_angstrom": 0.023, "structure_from_learned_potential": {"lattice_angstrom": [[10.915, 0.0, 0.0], [0.0, 10.915, 0.0], [0.0, 0.0, 10.915]], "sites_fractional": [["O", 0.6296, 0.4889, 0.7265], ["O", 0.1018, 0.9971, 0.8822], ["O", 0.0786, 0.9487, 0.3623], ["O", 0.0197, 0.7693, 0.8486], ["O", 0.1873, 0.6066, 0.8233], ["O", 0.7523, 0.1708, 0.7595], ["Sc", 0.4854, 0.3289, 0.3427], ["Sc", 0.378, 0.5968, 0.8901], ["Sc", 0.8466, 0.6443, 0.1414], ["O", 0.3983, 0.2431, 0.1908], ["Sc", 0.8608, 0.1995, 0.0813], ["O", 0.4813, 0.7043, 0.7789], ["O", 0.3073, 0.913, 0.3123], ["Sc", 0.6192, 0.4689, 0.0698], ["Sc", 0.5484, 0.1739, 0.1021], ["O", 0.7564, 0.3372, 0.0047], ["Sc", 0.7185, 0.0016, 0.6015], ["Sc", 0.8951, 0.44, 0.9471], ["O", 0.58, 0.4447, 0.4552], ["O", 0.6041, 0.084, 0.468], ["Sc", 0.7769, 0.4161, 0.3583], ["Sc", 0.1953, 0.8141, 0.7997], ["Sc", 0.6728, 0.9108, 0.1383], ["O", 0.9865, 0.5551, 0.0605], ["O", 0.2729, 0.0151, 0.0872], ["O", 0.8388, 0.1268, 0.5121], ["Sc", 0.2933, 0.5861, 0.3475], ["O", 0.7073, 0.5321, 0.2236], ["O", 0.28, 0.7539, 0.64], ["O", 0.9477, 0.4765, 0.3197], ["Lu", 0.6487, 0.7044, 0.8846], ["O", 0.6194, 0.8469, 0.5274], ["O", 0.8518, 0.4065, 0.7719], ["O", 0.0408, 0.1593, 0.6524], ["Sc", 0.0491, 0.3169, 0.2979], ["O", 0.9743, 0.6277, 0.606], ["Sc", 0.0056, 0.0379, 0.51], ["O", 0.0684, 0.8169, 0.1], ["O", 0.2369, 0.6552, 0.1853], ["Lu", 0.177, 0.5829, 0.624], ["O", 0.9711, 0.047, 0.0896], ["O", 0.3219, 0.4716, 0.5279], ["O", 0.5298, 0.3327, 0.9649], ["Sc", 0.4111, 0.2508, 0.8403], ["Sc", 0.6687, 0.0294, 0.8687], ["Sc", 0.4567, 0.8433, 0.6622], ["Lu", 0.497, 0.9008, 0.3722], ["O", 0.5354, 0.0169, 0.2083], ["O", 0.1577, 0.2368, 0.1691], ["O", 0.3622, 0.4326, 0.7866], ["Sc", 0.2874, 0.3886, 0.1554], ["O", 0.3752, 0.2133, 0.4369], ["Sc", 0.4598, 0.1197, 0.5837], ["Sc", 0.91, 0.7891, 0.7001], ["O", 0.8682, 0.8907, 0.5458], ["O", 0.8748, 0.2461, 0.2634], ["O", 0.443, 0.4861, 0.2473], ["O", 0.5664, 0.9974, 0.7106], ["O", 0.8166, 0.9267, 0.8146], ["O", 0.7674, 0.6919, 0.7306], ["O", 0.6319, 0.7784, 0.2742], ["O", 0.3075, 0.1916, 0.6666], ["Sc", 0.2234, 0.8527, 0.4833], ["Sc", 0.5733, 0.6059, 0.3437], ["O", 0.7573, 0.5733, 0.988], ["O", 0.1201, 0.1958, 0.4185], ["O", 0.7163, 0.084, 0.0473], ["O", 0.1234, 0.3966, 0.6665], ["Sc", 0.9618, 0.9088, 0.227], ["O", 0.4901, 0.1043, 0.9347], ["Sc", 0.2403, 0.8371, 0.1573], ["Sc", 0.9515, 0.9038, 0.9524], ["O", 0.7914, 0.9676, 0.2928], ["Sc", 0.6736, 0.332, 0.8186], ["O", 0.9082, 0.7426, 0.2991], ["O", 0.2905, 0.7762, 0.97], ["O", 0.9963, 0.2832, 0.9765], ["Sc", 0.1789, 0.077, 0.737], ["Sc", 0.2257, 0.2996, 0.5386], ["O", 0.3804, 0.9566, 0.5312], ["O", 0.5305, 0.2703, 0.6946], ["Sc", 0.1827, 0.3989, 0.8408], ["O", 0.2323, 0.2241, 0.8888], ["Sc", 0.1374, 0.6424, 0.0207], ["O", 0.1177, 0.93, 0.6229], ["O", 0.2035, 0.4217, 0.3146], ["O", 0.4286, 0.7034, 0.4012], ["O", 0.5829, 0.8776, 0.9681], ["O", 0.1546, 0.6749, 0.4398], ["Sc", 0.9745, 0.6231, 0.4185], ["Sc", 0.7906, 0.5358, 0.6345], ["Sc", 0.4859, 0.4409, 0.6284], ["Sc", 0.1278, 0.132, 0.0144], ["O", 0.8224, 0.8171, 0.0718], ["Lu", 0.2701, 0.1127, 0.2837], ["Sc", 0.4, 0.9438, 0.9557], ["O", 0.6388, 0.2708, 0.2602], ["O", 0.5186, 0.5995, 0.0004], ["O", 0.2443, 0.4788, 0.0043], ["Sc", 0.7621, 0.8, 0.4146], ["Sc", 0.8877, 0.257, 0.6534], ["O", 0.3308, 0.9475, 0.7881], ["Sc", 0.7401, 0.133, 0.3513], ["O", 0.7643, 0.6158, 0.454], ["O", 0.8305, 0.379, 0.5286]]}, "structure_after_r2scan": {"lattice_angstrom": [[11.161, -0.234, 0.285], [-0.234, 10.773, -0.294], [0.285, -0.294, 10.816]], "sites_fractional": [["O", 0.6317, 0.4938, 0.7256], ["O", 0.1186, 0.9889, 0.8674], ["O", 0.0856, 0.9815, 0.2921], ["O", 0.0224, 0.7725, 0.7963], ["O", 0.1727, 0.6065, 0.8672], ["O", 0.7608, 0.1711, 0.7292], ["Sc", 0.4957, 0.3148, 0.3616], ["Sc", 0.36, 0.5925, 0.9246], ["Sc", 0.8211, 0.6591, 0.1255], ["O", 0.4112, 0.2216, 0.2213], ["Sc", 0.8676, 0.2116, 0.06], ["O", 0.4603, 0.6627, 0.762], ["O", 0.3143, 0.9213, 0.3307], ["Sc", 0.6033, 0.4689, 0.0708], ["Sc", 0.5576, 0.1764, 0.1048], ["O", 0.736, 0.3341, 0.9754], ["Sc", 0.7242, 0.0099, 0.5855], ["Sc", 0.8771, 0.4544, 0.9246], ["O", 0.5062, 0.4741, 0.4754], ["O", 0.6076, 0.1032, 0.4633], ["Sc", 0.8041, 0.4287, 0.3304], ["Sc", 0.1967, 0.8091, 0.8663], ["Sc", 0.6804, 0.9139, 0.1222], ["O", 0.9587, 0.5635, 0.0572], ["O", 0.2787, 0.0151, 0.0995], ["O", 0.8593, 0.1301, 0.4971], ["Sc", 0.3244, 0.5411, 0.4133], ["O", 0.7112, 0.5271, 0.2106], ["O", 0.2593, 0.7688, 0.678], ["O", 0.9764, 0.4846, 0.3204], ["Lu", 0.6358, 0.6762, 0.8531], ["O", 0.6359, 0.8616, 0.5002], ["O", 0.8455, 0.4147, 0.744], ["O", 0.0545, 0.1423, 0.6444], ["Sc", 0.0691, 0.3243, 0.2985], ["O", 0.9618, 0.6296, 0.5705], ["Sc", 0.0162, 0.0367, 0.4746], ["O", 0.0772, 0.8266, 0.0536], ["O", 0.1575, 0.6908, 0.2409], ["Lu", 0.134, 0.5927, 0.6633], ["O", 0.9679, 0.058, 0.0564], ["O", 0.2881, 0.466, 0.5802], ["O", 0.4828, 0.3311, 0.017], ["Sc", 0.4027, 0.2455, 0.8613], ["Sc", 0.6729, 0.0245, 0.8587], ["Sc", 0.4414, 0.8426, 0.6973], ["Lu", 0.5074, 0.9025, 0.3663], ["O", 0.5239, 0.9919, 0.1752], ["O", 0.1689, 0.2292, 0.175], ["O", 0.3492, 0.425, 0.8185], ["Sc", 0.3213, 0.366, 0.1476], ["O", 0.3693, 0.2124, 0.4654], ["Sc", 0.4641, 0.1228, 0.5947], ["Sc", 0.9078, 0.7958, 0.6655], ["O", 0.8766, 0.8967, 0.5172], ["O", 0.8891, 0.2616, 0.2427], ["O", 0.4672, 0.473, 0.2435], ["O", 0.5747, 0.9954, 0.7065], ["O", 0.8296, 0.9393, 0.7921], ["O", 0.7594, 0.7027, 0.7], ["O", 0.6432, 0.7723, 0.2546], ["O", 0.3008, 0.1689, 0.696], ["Sc", 0.2642, 0.8196, 0.4899], ["Sc", 0.5752, 0.6035, 0.3431], ["O", 0.7447, 0.5798, 0.9704], ["O", 0.119, 0.2123, 0.429], ["O", 0.721, 0.0877, 0.0409], ["O", 0.0944, 0.3894, 0.7053], ["Sc", 0.9505, 0.9185, 0.1894], ["O", 0.5052, 0.1032, 0.9378], ["Sc", 0.2172, 0.8557, 0.1839], ["Sc", 0.9501, 0.9054, 0.9176], ["O", 0.7907, 0.9827, 0.274], ["Sc", 0.6779, 0.3272, 0.7878], ["O", 0.9128, 0.7485, 0.276], ["O", 0.3065, 0.7655, 0.0209], ["O", 0.9911, 0.3181, 0.9605], ["Sc", 0.1776, 0.0292, 0.7], ["Sc", 0.2114, 0.2852, 0.5845], ["O", 0.3952, 0.9449, 0.5545], ["O", 0.5193, 0.2755, 0.7085], ["Sc", 0.1608, 0.3903, 0.8836], ["O", 0.2387, 0.24, 0.9388], ["Sc", 0.1219, 0.6306, 0.0681], ["O", 0.1255, 0.9229, 0.5496], ["O", 0.2317, 0.4201, 0.3108], ["O", 0.427, 0.7105, 0.4056], ["O", 0.5984, 0.8658, 0.9455], ["O", 0.1836, 0.6474, 0.473], ["Sc", 0.0302, 0.6486, 0.378], ["Sc", 0.7857, 0.5373, 0.6061], ["Sc", 0.4609, 0.4742, 0.6681], ["Sc", 0.1488, 0.107, 0.0259], ["O", 0.8329, 0.8308, 0.0532], ["Lu", 0.2646, 0.1156, 0.3053], ["Sc", 0.4251, 0.9359, 0.0001], ["O", 0.6506, 0.2749, 0.2656], ["O", 0.5135, 0.5953, 0.9994], ["O", 0.2375, 0.4863, 0.0451], ["Sc", 0.7702, 0.7931, 0.3983], ["Sc", 0.9073, 0.2617, 0.6373], ["O", 0.3498, 0.9255, 0.836], ["Sc", 0.7587, 0.1545, 0.3523], ["O", 0.7378, 0.6048, 0.4365], ["O", 0.8094, 0.366, 0.5005]]}, "run_times": ["r²SCAN and HSE06 on the channel's crystal in our DFT code (4 atoms): 11 s on 16 vCPUs (Intel Xeon).", "melt and quench of the insulator on the channel with PET-MAD, 10 runs (287 atoms): 831 to 2,193 s each on 16 vCPUs (AMD EPYC, Intel Xeon).", "r²SCAN relaxation of the stack in our DFT code, 10 runs (377 atoms): 356 to 1,057 s each on 16 vCPUs (AMD EPYC, Intel Xeon).", "melt, quench and vibrations of the glass with PET-MAD, on its energy's gradient, 6 runs (105 atoms): 2,833 to 3,141 s each on 4 vCPUs (AMD EPYC).", "r²SCAN relaxation of the glass in our DFT code, 6 runs (105 atoms): 116 to 1,113 s each on 16 vCPUs (AMD EPYC, Intel Xeon).", "levels of the glass in our DFT code, once with HSE06 and twice with dielectric-dependent PBE0, 6 runs (105 atoms): 228 to 482 s each on 16 vCPUs (AMD EPYC, Intel Xeon)."]}